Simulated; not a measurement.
{"formula": "Sc6MnPd5", "space_group": "Immm", "property": "orbital make-up of the electronic states", "method": {"name": "r²SCAN, with Löwdin's projections of the states", "program": "our DFT code", "known_error": "In our tests on 61 crystals, our DFT code and VASP agreed within 0.05 eV on a centre and 1 point on a share nine times in ten, but another choice of orbitals often changes a share by 10 to 60% of itself, and typically moves a centre by 0.1 eV, or by 0.3 for an early metal's d and 0.7 for a metal's p."}, "notes": ["Our DFT code projects the states on free atoms' orbitals, made orthogonal by Löwdin's method, and our own script averages over energy, so counts and shares are approximate.", "A shell's centre is the mean energy of the middle 80% of its filled states, over all its element's atoms, and its marks are the means around their 10% and 90% points. Its count includes its share of the bonds, so a formally empty shell has one too.", "Energies are from the Fermi level, and states are counted down to −12 eV, or −17 for Sc 3d. A shell may have gaps between its marks, so its centre is a mean and needn't be a level. Weight in a distant band can pull a mark far out, and the centre too.", "Densities of states are of both spins, and are converged to about 5%, except beside narrow peaks and in dips. Those at the Fermi level are averaged over about 0.1 eV, so beside a steep edge they take in its tail.", "The rest of the states lies in shells that aren't named, such as most elements' outer s, or in no orbital, as between the atoms. Most metals' empty p shells aren't projected on, so their neighbours' counts and shares take in part of that weight.", "The d shell of Sc is wide enough to take in part of the neighbours' states, so its weight in the filled states and at the Fermi level can be too high.", "The remaining notes are on the crystal's structure and ground state.", "r²SCAN can give a metal moments that are too large, or that the real one lacks, and can choose the wrong order."], "structure": {"cell": {"a": 4.673, "b": 6.617, "c": 14.103}, "sites": [["Sc", "4g", 0, 0.2602, 0], ["Sc", "8l", 0, 0.2468, 0.3302], ["Mn", "2b", 0, 0.5, 0.5], ["Pd", "2c", 0.5, 0.5, 0], ["Pd", "4i", 0, 0, 0.1519], ["Pd", "4j", 0.5, 0, 0.3283]], "relaxed_in": "r²SCAN", "starting_structure": "a calculated one from the Alexandria database"}, "values": {"filled_shells": {"Sc 3d": {"electrons_per_atom": 1.8, "centre_eV": -2.25, "lower_mark_eV": -4.4, "upper_mark_eV": -0.3}, "Mn 3d": {"electrons_per_atom": 5.5, "centre_eV": -3.56, "lower_mark_eV": -4.4, "upper_mark_eV": -1.6}, "Pd 4d": {"electrons_per_atom": 9.3, "centre_eV": -3.69, "lower_mark_eV": -4.5, "upper_mark_eV": -2.6}}, "states_at_the_fermi_level_per_eV_per_atom": 0.6, "mean_states_per_eV_per_atom_in_ranges_from_the_fermi_level": {"−1.5 to 0 eV": 0.53, "−0.3 to 0 eV": 0.61, "0 to 0.3 eV": 0.7, "0 to 1.5 eV": 1.14}, "shares_at_the_fermi_level_percent": {"Sc 3d": 53, "Pd 4d": 12, "Mn 3d": 8, "the rest": 28}, "states_at_the_fermi_level_per_eV_per_atom_of_its_element": {"Sc 3d": 0.64, "Mn 3d": 0.56, "Pd 4d": 0.17}}, "ground_state": {"method": "r²SCAN", "program": "our DFT code", "energy_above_hull_meV_per_atom": 31, "magnetic_order": "antiferromagnetic"}, "notes_on_the_results": {"notes": ["Within 1.5 eV of the Fermi level the density of states, per eV and atom and averaged over about 0.1 eV, is highest (1.80) at +1.10 eV. It stays above half of that from +0.28 to +1.33 eV. Within 1.5 eV of the Fermi level it is lowest (0.34) at −1.45 eV."]}, "run_times": {"this_property": ["Our DFT code, r²SCAN single point with density of states (24 atoms, 144 k-points, 700-point k-mesh for the density of states, spin-polarised): 2.5 min on 16 vCPUs (AMD EPYC)."]}}